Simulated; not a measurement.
{"formula": "NiSe5", "space_group": "Cmmm", "property": "magnetic ordering temperature, exchange couplings and magnons", "method": {"name": "r²SCAN linear response, with a classical Monte Carlo", "program": "The DFT code and UppASD 6.0.2"}, "notes": ["The spins are turned slightly, with all the electrons free to relax, and the energy is mapped on E = −Σ J e·e over pairs of unit vectors, so a positive J favours parallel spins.", "The Curie–Weiss temperature is much rougher than an ordering temperature, and can have the wrong sign where couplings compete.", "A coupling's neighbours are the number of such pairs that an atom of its first site has, on average.", "The remaining notes are on the crystal's structure and ground state.", "Without a U, r²SCAN+rVV10 can turn an insulating sulfide or selenide with moments into a metal, as r²SCAN did GaV₄S₈ in our tests, though most such metals had no gap in HSE06 either.", "r²SCAN+rVV10 can give a metal moments that are too large, or that the real one lacks, and can choose the wrong order."], "caution": "Some of these results are doubtful; see the notes after them.", "structure": {"cell": {"a": 3.593, "b": 13.299, "c": 5.349}, "sites": [["Ni", "2a", 0, 0, 0], ["Se", "2d", 0, 0, 0.5], ["Se", "4i", 0, 0.3785, 0], ["Se", "4j", 0, 0.3567, 0.5]], "relaxed_in": "r²SCAN+rVV10", "starting_structure": "a calculated one from the Alexandria database"}, "values": {"neel_temperature_K": 277, "mean_field_temperature_K": 406, "curie_weiss_temperature_K": -29, "model_keeps_the_order": true, "magnon_bandwidth_meV": 455, "mean_spins_with_what_they_induce_μB": {"Ni": 0.62}, "chief_couplings": [{"pair": "Ni–Ni", "distance_Å": 3.59, "neighbours": 2, "spins": "parallel", "J_meV": 0.5}, {"pair": "Ni–Ni", "distance_Å": 5.35, "neighbours": 2, "spins": "opposed", "J_meV": -28.2}, {"pair": "Ni–Ni", "distance_Å": 6.89, "neighbours": 4, "spins": "parallel", "J_meV": 1.8}, {"pair": "Ni–Ni", "distance_Å": 7.19, "neighbours": 2, "spins": "parallel", "J_meV": 4.7}, {"pair": "Ni–Ni", "distance_Å": 8.56, "neighbours": 4, "spins": "parallel", "J_meV": 2.4}, {"pair": "Ni–Ni", "distance_Å": 10.7, "neighbours": 2, "spins": "parallel", "J_meV": 11.1}, {"pair": "Ni–Ni", "distance_Å": 16.05, "neighbours": 2, "spins": "opposed", "J_meV": -3.5}]}, "ground_state": {"method": "r²SCAN+rVV10", "program": "dft", "energy_above_hull_meV_per_atom": 111, "magnetic_order": "antiferromagnetic"}, "notes_on_the_results": {"notes": ["In this calculation it is a metal.", "All of one atom's couplings add up to: Ni +105 meV. In such a sum each counts as positive where it favours this order. The model fades them out between 12 and 24 Å, and each sum is of the faded ones, though the chief couplings are given whole. In the model, parallel spins lie 56 meV per spin above this order, with the structure held.", "In the model this order is stable against every small turn, so no spiral, canting or other order lies lower.", "Moments this small change their size as they turn, which the model leaves out, so the temperatures may be wrong by a factor of two or more.", "The magnons are from linear spin-wave theory without anisotropy, and long waves travel at 260 km/s in the fastest direction and 94 in the slowest. But the long waves depend too much on distant couplings for that to be given as a value. The higher magnons would be broadened by the electrons' spin flips. The model holds these small moments at a fixed size, so its magnons may be far off.", "The response is on a k-mesh of 540 points, with a smearing of 0.1 eV.", "A metal's distant couplings converge slowly. In our test on 142 metals of up to 16 atoms, by the force theorem, a k-mesh 1.5 times as fine, with the couplings faded out by 36 Å, changed the mean-field temperature by a median 1%. It changed those stiffnesses and magnon speeds that we would give as values by a median 3%, and one in ten by over 14%, and it reversed the order's stability against small turns in 9 of the metals."]}, "run_times": {"this_property": ["r²SCAN single point (12 atoms, 80 k-points, spin-polarised, light settings): 20 s on 4 vCPUs (Intel Xeon).", "r²SCAN single point with exchange couplings (12 atoms, 540 k-points, spin-polarised): 8.6 min on 8 vCPUs (Intel Xeon).", "UppASD, classical Heisenberg Monte Carlo temperature scan with the model's ground state and spin waves (2 spins and 454 couplings per cell, supercells of some thousands of spins): 4.8 min on 2 vCPUs (AMD EPYC).", "Together these used 80 vCPU-minutes."]}}